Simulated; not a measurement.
{"formula": "Li2UPuF8", "space_group": "I-4", "property": "electric field gradients and quadrupole couplings", "method": {"name": "r²SCAN+U (U = 1 eV on uranium and 1 eV on Pu)", "program": "dft", "known_error": "In our tests on 74 crystals, none a known magnet or with a U, 83 quadrupole couplings lay typically 10% from the measured ones, but small ones can be far off, and in four salts with nearly degenerate d orbitals Fe's Mössbauer splittings were mostly 1.6 to 3 times too large."}, "notes": ["The gradients are for atoms at rest. Vzz is the tensor's principal value of largest size. A coupling is the size of eQVzz/h, for the isotope's tabulated quadrupole moment Q (Stone, IAEA, INDC(NDS)-0833, 2021). A site's number counts its element's sites in the structure's order.", "Spin–orbit coupling is left out, which can move the gradients at and beside U and Pu. In our tests it moved some heavy elements' by next to nothing, and Bi's in Bi₂Se₃ by over half.", "The remaining notes are on the crystal's structure and ground state.", "The ground state's moments on uranium and plutonium are the spins alone, without the orbital moments that spin–orbit coupling brings. The real moments on uranium and plutonium, and their order, may be quite different, or they may vanish.", "In our tests on UO₂, CeO₂ and CeF₃, the gap in r²SCAN+U was about 1 to 3 eV too narrow (against the measured gaps in Chen and Kaltsoyannis, J. Phys. Chem. C 126, 11426, 2022; Lukens et al., Chemical Science, 2023; and Itoh et al., Journal of Luminescence, 2009).", "r²SCAN+U can choose the wrong magnetic order, or give one to a crystal that really has none."], "caution": "The crystal's structure or ground state is in some doubt; see the notes after the results.", "structure": {"cell": {"a": 5.289, "c": 11.542}, "sites": [["Li", "2a", 0, 0, 0], ["Li", "2c", 0, 0.5, 0.25], ["U", "2b", 0, 0, 0.5], ["Pu", "2d", 0, 0.5, 0.75], ["F", "8g", 0.1576, 0.229, 0.3301], ["F", "8g", 0.1532, 0.7306, 0.9174]], "relaxed_in": "r²SCAN+U (U = 1 eV on uranium and 1 eV on Pu)", "starting_structure": "a calculated one from the Alexandria database"}, "values": {"sites": {"Li1": {"Vzz_1e21_V_per_m2": 0.06, "asymmetry": 0.28, "Vzz_axis": "along c", "isotope": "7Li", "quadrupole_coupling_size_MHz": 0.058, "highest_NQR_line_MHz": 0.029}, "Li2": {"Vzz_1e21_V_per_m2": 0.087, "asymmetry": 0.39, "Vzz_axis": "along c", "isotope": "7Li", "quadrupole_coupling_size_MHz": 0.084, "highest_NQR_line_MHz": 0.043}, "U": {"Vzz_1e21_V_per_m2": null}, "Pu": {"Vzz_1e21_V_per_m2": null}, "F1": {"Vzz_1e21_V_per_m2": -3.15, "asymmetry": 0.14}, "F2": {"Vzz_1e21_V_per_m2": -2.97, "asymmetry": 0.44}}}, "ground_state": {"method": "r²SCAN+U", "program": "dft", "energy_above_hull_meV_per_atom": 48, "magnetic_order": "ferrimagnetic", "kind_of_order_is_decided_in_this_method": false}, "notes_on_the_results": {"notes": ["In 10²¹ V/m², Vzz comes out as −16.3 (asymmetry 0.13) at U and −18.2 (asymmetry 0.49) at Pu. That isn't given as a value, since the f shell may be partly filled, and this calculation can't be relied on for which of its orbitals are filled.", "The gradients are those of the magnetic state, whose order, uneven filling of the orbitals or slight distortion can give a site a gradient or an asymmetry that the structure's symmetry forbids. Where it makes a site's atoms differ, the largest is given. Vzz runs from −3.15 to −3.01 at F1 and from −2.97 to −2.80 at F2. An NQR line leaves out the hyperfine field of that order, which would split it.", "The remaining notes are on the crystal's structure and ground state.", "The magnetic order is undecided, since the lowest states are too close to rank with confidence.", "An order of the f orbitals shifts atoms by up to 0.03 Å, which is averaged out in the structure that is given.", "The electrons with a U may settle in several states, and this is the lowest that a search found in this cell."]}, "run_times": {"this_property": ["r²SCAN+U single point with electric field gradients (12 atoms, 288 k-points, spin-polarised): 2.0 min on 16 vCPUs (Intel Xeon)."]}}